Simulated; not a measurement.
{"formula": "Pb0.486Ca0.514Te", "space_group": "Fm-3m", "property": "random alloy", "of": {"alloy": "Pb1-xCaxTe", "x": 0.514}, "method": {"name": "r²SCAN+rVV10 on a special quasirandom cell of 70 atoms, at 0 K and without the entropy of mixing; the gap is HSE06's without spin–orbit coupling, self-consistent on one k-point, plus what a dense mesh adds in the end members, and with degenerate band edges averaged", "program": "The DFT code, and icet 4.0 for the arrangement", "known_error": "In our tests on seven alloys with a gap and no moments, whose interaction parameters were between 0 and 0.25 eV, those lay 0.03 eV from measured or fitted values on average, usually above."}, "notes": ["The distances are means over each shared site's 6 nearest atoms.", "The formation energy is relative to fcc Pb, fcc Ca and trigonal Te.", "Our list of phases has no other structure of this formula, so none was compared."], "structure": {"cell": {"a": 6.43}, "sites": [[{"Pb": 0.486, "Ca": 0.514}, "4a", 0, 0, 0], ["Te", "4b", 0.5, 0.5, 0.5]], "relaxed_in": "r²SCAN+rVV10", "starting_structure": "one between the relaxed PbTe and CaTe, both begun in the structure of PbTe, which is a measured one from the Crystallography Open Database"}, "values": {"band_gap_eV": null, "end_members_gaps_in_this_structure_eV": {"PbTe": 1.15, "CaTe": 2.29}, "mixing_energy_meV_per_atom": 14.7, "interaction_parameter_eV_per_shared_site": 0.118, "formation_energy_eV_per_atom": -1.214, "density_g_per_cm3": 6.22, "volume_Å3_per_atom": 33.23, "volume_above_vegards_law_percent": 0.6, "mean_nearest_neighbour_distances_Å": {"Pb–Te": 3.24, "Ca–Te": 3.19}}, "ground_state": {"method": "r²SCAN+rVV10", "program": "dft", "energy_above_hull_meV_per_atom": 15}, "notes_on_the_results": {"notes": ["Its gap in HSE06 has no value. Taken as they stand, this cell's levels give 2.22 eV, but that is 0.5 eV above the line between the end members' gaps, and so small a cell probably lacks the clusters that would narrow it.", "The structure is the supercell's average, in PbTe's symmetry, and the atoms lie up to 0.11 Å from its sites. A learned potential took the relaxation's first steps, and DFT finished it."]}, "run_times": {"this_property": ["r²SCAN+rVV10 single point, 8 runs (2 atoms): from 4 s (5×5×5 k-mesh, spin-polarised) to 10 s (8×8×8 k-mesh) on 4 vCPUs, summing to 48 s.", "r²SCAN+rVV10 relaxation, 4 runs (2 atoms): from 5 s (5×5×5 k-mesh, 4 steps) to 11 s (5×5×5 k-mesh, 5 steps) on 4 vCPUs, summing to 27 s.", "r²SCAN+rVV10 relaxation (70 atoms, 2×2×2 k-mesh, 4 steps): 79 s on 16 vCPUs (AMD EPYC).", "r²SCAN+rVV10 single point with band energies, 8 runs (2 atoms): from 4 s (5×5×5 k-mesh, bands at 48 k-points) to 7 s (5×5×5 k-mesh, bands at 47 k-points) on 4 vCPUs, summing to 38 s.", "r²SCAN+rVV10 single point with band energies (70 atoms, 1 k-point, bands at 8 k-points): 56 s on 16 vCPUs (AMD EPYC).", "r²SCAN+rVV10+SOC single point with band energies, 4 runs (2 atoms): from 5 s (5×5×5 k-mesh, with a search for the band edges over many further k-points) to 10 s (5×5×5 k-mesh, bands at 9 k-points) on 4 vCPUs, summing to 28 s.", "r²SCAN+rVV10+SOC single point with band energies (70 atoms, 1 k-point, bands at 1 k-point): 85 s on 16 vCPUs (AMD EPYC).", "The learned potential PET-MAD, first guess at the structure, which DFT may not use (2 atoms): 9 s on 4 vCPUs (AMD EPYC).", "The learned potential PET-MAD, relaxations of the shaken end members, with the choice of their supercell (70 atoms): 43 s on 4 vCPUs (AMD EPYC).", "HSE06 single point with band energies, 4 runs (2 atoms, bands at 4 k-points): from 7 s (5×5×5 k-mesh) to 9 s (35 k-points) on 16 vCPUs (AMD EPYC), summing to 32 s.", "icet and the learned potential PET-MAD, search for a special quasirandom structure, and its relaxation to start DFT from (70 atoms): 34 s on 4 vCPUs (AMD EPYC).", "HSE06 single point with unfolded bands (70 atoms, 1 k-point, bands at 3 k-points): 21 min on 32 vCPUs (AMD EPYC).", "Together these used 12 vCPU-hours.", "Of these, the runs added for a random alloy's supercell (methods run: r²SCAN+rVV10, a learned potential, HSE06, r²SCAN+rVV10+SOC) used 12 vCPU-hours.", "A calculation may also rest on runs that weren't added for it.", "Its runs, timed or not, include those on its pure end members."]}}